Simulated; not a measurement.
{"formula": "ScS", "space_group": "Fm-3m", "property": "a calculation that gave no result", "of": {"calculation": "a core-hole calculation", "settings": {"element": "Sc", "functional": "hse06"}}, "method": {"name": "a core-hole calculation in HSE06, for the crystal as relaxed in r²SCAN", "program": "dft"}, "notes": ["The remaining notes are on the crystal's structure and ground state.", "A real form can lie above another if it is made at high pressure or temperature. DFT can also misrank two forms, as r²SCAN puts rutile above anatase, and hcp Co above bcc."], "caution": "The crystal's structure or ground state is in some doubt; see the notes after the results.", "structure": {"cell": {"a": 5.209}, "sites": [["Sc", "4a", 0, 0, 0], ["S", "4b", 0.5, 0.5, 0.5]], "relaxed_in": "r²SCAN", "starting_structure": "a calculated one from the Materials Project"}, "ground_state": {"method": "r²SCAN", "program": "dft", "energy_above_hull_meV_per_atom": 16, "magnetic_order": "none"}, "notes_on_the_results": {"notes": ["The DFT code gave no binding energy, since with the hole the supercell's moments or occupations changed by more than it allows for a hole.", "The remaining notes are on the crystal's structure and ground state.", "The crystal lies 16 meV per atom above another structure of this formula, one built by analogy with a form of ScTe, in space group P6_3/mmc."]}, "run_times": {"this_calculation": ["HSE06 single point (2 atoms, 1,024 k-points): 15 s on 16 vCPUs (AMD EPYC).", "HSE06 ΔSCF core-level binding energy from a ground state and a spin-polarised core-hole run, with its final state rejected (32 atoms, 4×4×4 k-mesh): 10 min on 16 vCPUs (AMD EPYC).", "Together these used 2.8 vCPU-hours."]}}